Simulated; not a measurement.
{"material": "Ir on InGaAs₂(110)", "family": "semiconductors under one contact", "design": {"semiconductor": "InGaAs2", "face": "(110)", "contact": "Ir"}, "name": "Ir on InGaAs₂(110)", "semiconductor": "InGaAs2", "semiconductor_face": "(110)", "contact": "Ir", "contact_structure": "fcc", "contact_space_group": "Fm-3m", "spin": "none, so any magnetic order is left out", "terminating_element": null, "segregated_element": null, "method": "Periodic cells of alternating semiconductor and contact, each with two interfaces and its own orientation of the contact, which takes the strain. The learned potential PET-MAD chose each cell's endings and arrangement. Our DFT code then relaxed all but the semiconductor's middle in r²SCAN (PAW, 480 eV). A barrier joins r²SCAN's Fermi level to the bulk's HSE06 band edges through the electrostatic potential in that middle, with spin–orbit coupling in the valence edge. It and the interface energy are means of the cell's two interfaces. The interface energy is against the bulk semiconductor and the strained contact, whose strain energy is the learned potential's, at the chemical potentials given, which are in the middle of any range that is left free, and against the pure element for any added atoms. That with no reservoir has each cell at the potentials that favour it least, of those that the two crystals allow with the difference between the two mixed elements held as given. A relaxation has settled once its forces are under 0.12 eV/Å and the next step promises under 0.03 eV, or once they are under 0.35 eV/Å and two steps have gained under 0.03 eV.", "check_against_measurements": {"summary": "The calculated electron barriers were compared with 84 published values, for cleanly laid metals and a few silicides on 16 semiconductors, and their difference between two semiconductors under one contact was 0.42 eV off (root mean square), or 0.38 eV without two partly finished cases. Diamond, SiC, GaN and ZnO were then set aside, as their barriers had been 0.6 to 1.2 eV off in separate checks of changing the contact, and on the other eleven it was 0.30 eV off, against 0.58 eV for predicting none, with barriers that were 0.16 eV too low on average, and nearly 0.4 eV on ZnS, ZnTe and CdTe. The difference between two contacts on one III–V crystal was worse than predicting none, and so was that between two nitrides or other such compounds on Si or Ge. On Ge, counting a later comparison, six of the seven contacts that were calculated under 0.35 eV measure 0.49 to 0.60. The ordered alloys, InAs, GaSb, AlSb, AlP, BP, BAs, BeTe, CdSe, the polar faces of CdS, compound contacts on any of these but Si and Ge, hole barriers, interface energies and the effect of changing the face are unchecked.", "properties": {"electron barrier": {"bar": "missed, with an error in a change of 0.42 eV, against a bar of 0.40 and 1.50 for predicting no change, once two partly finished cases are counted", "least_change_taken_as_resolved": "0.45 eV"}}, "failed": {"a barrier's change between two contacts on one III–V crystal": "an error in a change of 0.22 eV, against a bar of 0.40 and 0.17 for predicting no change", "a barrier's change between two nitrides or other such compounds on Si or Ge": "an error in a change of 0.36 eV, against a bar of 0.40 and 0.26 for predicting no change"}}, "notes": ["arsenic's chemical potential is against its layers as r²SCAN relaxed them, which lie much further apart than in grey arsenic", "every interface is clean and at 0 K; the search lets the outer 3 to 4 Å of each crystal mix, which for a reactive metal can take up most or all of the contact, as that may be only 11 Å thick", "the search is short and can miss the lowest arrangement, and the barriers have no image lowering or band bending", "the k-mesh is shifted to leave out the zone's centre, so states at a band's very edge aren't sampled; a negative barrier means that the Fermi level lies in the band, and its size is rough", "VASP supplied the band edges' small steps from the k-mesh to the true extrema, and the spin–orbit shift", "the two mixed elements' chemical potentials differ as the energies of formation of InAs and GaAs do, or as nearly as the contact allows", "InGaAs₂ is an ordered crystal, which stands for the alloy with equal parts"], "caution": "Some of these results are doubtful; see the notes after them.", "electron_barrier_eV": -0.2, "hole_barrier_eV": 0.72, "hse06_band_gap_eV": 0.52, "interface_energy_J_per_m2": 0.94, "interface_energy_with_no_reservoir_J_per_m2": 0.98, "values_are": "means over the cells", "cells_without_a_result": 0, "barrier_standard_error_eV": 0.11, "barrier_standard_error_is": "from these cells' scatter", "chemical_potentials_against_the_elements_eV": {"In": -0.36, "Ga": -0.49, "As": -0.36, "Ir": 0.0}, "cells": [{"contact_face": "(111)", "contact_strains_percent": [1.9, 0.6], "area_angstrom2": 98.4, "formula": "As53Ga28In24Ir90", "electron_barrier_eV": -0.37, "hole_barrier_eV": 0.89, "interface_energy_J_per_m2": 0.93, "rough_electron_barriers_at_the_semiconductors_upper_and_lower_faces_from_the_field_in_its_middle_eV": [-0.16, -0.58], "k_mesh": [4, 2, 1], "largest_force_eV_per_angstrom": 0.094, "relaxation_settled": true, "thickest_mixed_layer_angstrom": 0.0, "contact_atoms": 90, "contact_atoms_over_3.6_angstrom_from_the_semiconductors": 60, "structure_from_the_learned_potential": {"lattice_angstrom": [[-8.308, 0.0, 0.0], [-4.154, -11.84, 0.0], [1.374, 4.264, 40.247]], "species": ["Ir", "Ir", "Ir", "Ir", "Ir", "Ir", "Ir", "Ir", "Ir", "Ir", "Ir", "Ir", "Ir", "Ir", "Ir", "Ir", "Ir", "Ir", "Ir", "Ir", "Ir", "Ir", "Ir", "Ir", "Ir", "Ir", "Ir", "Ir", "Ir", "Ir", "As", "As", "As", "As", "As", "Ga", "Ga", "Ga", "Ga", "In", "As", "As", "As", "As", "In", "In", "In", "Ga", "Ga", "Ga", "Ga", "As", "As", "As", "As", "As", "In", "As", "In", "As", "In", "As", "In", "Ga", "As", "Ga", "As", "Ga", "As", "Ga", "As", "As", "In", "As", "In", "As", "In", "As", "In", "Ga", "As", "Ga", "As", "Ga", "As", "Ga", "As", "As", "In", "As", "In", "As", "In", "As", "In", "Ga", "As", "Ga", "As", "Ga", "As", "Ga", "As", "As", "As", "As", "As", "In", "In", "In", "In", "Ga", "Ga", "Ga", "Ga", "As", "As", "As", "As", "In", "As", "As", "In", "In", "As", "As", "In", "Ga", "Ga", "Ga", "Ga", "As", "As", "As", "As", "Ir", "Ir", "Ir", "Ir", "Ir", "Ir", "Ir", "Ir", "Ir", "Ir", "Ir", "Ir", "Ir", "Ir", "Ir", "Ir", "Ir", "Ir", "Ir", "Ir", "Ir", "Ir", "Ir", "Ir", "Ir", "Ir", "Ir", "Ir", "Ir", "Ir", "Ir", "Ir", "Ir", "Ir", "Ir", "Ir", "Ir", "Ir", "Ir", "Ir", "Ir", "Ir", "Ir", "Ir", "Ir", "Ir", "Ir", "Ir", "Ir", "Ir", "Ir", "Ir", "Ir", "Ir", "Ir", "Ir", "Ir", "Ir", "Ir", "Ir"], "cartesian_positions_angstrom": [[-6.228, -0.301, -15.918], [-6.226, -5.018, -15.894], [-6.22, -9.761, -15.868], [-4.855, -2.66, -15.907], [-7.599, -2.661, -15.899], [-2.07, -2.672, -15.857], [-3.453, -0.287, -15.85], [-0.689, -0.29, -15.852], [-8.984, -9.78, -15.838], [-11.779, -9.78, -15.837], [-7.617, -7.383, -15.83], [-4.834, -7.382, -15.843], [-3.454, -5.044, -15.824], [-8.999, -5.045, -15.816], [-10.382, -7.388, -15.788], [-6.222, -3.433, -13.715], [-4.825, -1.148, -13.677], [-7.623, -1.149, -13.67], [-6.221, -8.186, -13.666], [-8.961, -3.446, -13.659], [-3.484, -3.444, -13.67], [-2.07, -1.133, -13.619], [-10.377, -10.576, -13.646], [-7.594, -5.813, -13.594], [-4.852, -5.814, -13.608], [-8.943, -8.193, -13.551], [-3.503, -8.194, -13.552], [-7.635, -10.576, -13.555], [-4.815, -10.578, -13.558], [-10.377, -5.841, -13.284], [-6.222, -0.38, -11.849], [-10.379, -9.071, -11.831], [-6.224, -9.702, -11.819], [-6.218, -4.837, -11.782], [-2.075, -3.923, -11.805], [-3.474, -0.55, -11.651], [-0.666, -0.547, -11.649], [-3.788, -6.643, -11.578], [-8.664, -6.648, -11.572], [-6.222, -2.999, -9.616], [-8.355, -1.394, -9.376], [-4.088, -1.394, -9.376], [-8.329, -7.243, -9.239], [-4.122, -7.239, -9.244], [-6.226, -8.793, -9.298], [-2.069, -3.02, -9.234], [-10.383, -8.855, -9.146], [-8.336, -0.045, -7.274], [-4.119, -0.044, -7.274], [-4.201, -5.856, -7.196], [-8.258, -5.855, -7.195], [-6.229, -4.46, -7.364], [-6.226, -10.485, -7.311], [-10.382, -10.579, -7.252], [-2.075, -4.613, -7.225], [-8.308, -7.283, -5.193], [-10.385, -8.88, -5.193], [-4.154, -7.283, -5.193], [-6.231, -8.88, -5.193], [-4.154, -1.363, -5.193], [-6.231, -2.96, -5.193], [-8.308, -1.363, -5.193], [-2.077, -2.96, -5.193], [-8.308, -5.92, -3.116], [-10.385, -10.478, -3.116], [-4.154, -5.92, -3.116], [-6.231, -10.478, -3.116], [-4.154, 0.0, -3.116], [-6.231, -4.557, -3.116], [-8.308, 0.0, -3.116], [-2.077, -4.557, -3.116], [-8.308, -7.283, -1.038], [-10.385, -8.88, -1.038], [-4.154, -7.283, -1.038], [-6.231, -8.88, -1.038], [-4.154, -1.363, -1.038], [-6.231, -2.96, -1.038], [-8.308, -1.363, -1.038], [-2.077, -2.96, -1.038], [-8.308, -5.92, 1.038], [-10.385, -10.478, 1.038], [-4.154, -5.92, 1.038], [-6.231, -10.478, 1.038], [-4.154, 0.0, 1.038], [-6.231, -4.557, 1.038], [-8.308, 0.0, 1.038], [-2.077, -4.557, 1.038], [-8.308, -7.283, 3.116], [-10.385, -8.88, 3.116], [-4.154, -7.283, 3.116], [-6.231, -8.88, 3.116], [-4.154, -1.363, 3.116], [-6.231, -2.96, 3.116], [-8.308, -1.363, 3.116], [-2.077, -2.96, 3.116], [-8.308, -5.92, 5.193], [-10.385, -10.478, 5.193], [-4.154, -5.92, 5.193], [-6.231, -10.478, 5.193], [-4.154, 0.0, 5.193], [-6.231, -4.557, 5.193], [-8.308, 0.0, 5.193], [-2.077, -4.557, 5.193], [-4.185, -7.322, 7.247], [-8.283, -7.322, 7.248], [-4.138, -1.353, 7.275], [-8.329, -1.353, 7.275], [-10.389, -8.85, 7.238], [-6.234, -2.931, 7.249], [-2.079, -2.973, 7.264], [-6.235, -8.984, 7.366], [-4.021, 0.181, 9.219], [-0.143, 0.18, 9.22], [-4.154, -5.996, 9.322], [-8.315, -5.997, 9.324], [-6.234, -4.672, 9.264], [-10.39, -10.501, 9.277], [-2.08, -4.63, 9.354], [-6.236, -10.231, 9.666], [-6.233, -2.94, 11.13], [-4.19, -1.338, 11.21], [-8.275, -1.341, 11.209], [-10.39, -8.844, 11.257], [-2.08, -2.868, 11.269], [-4.234, -7.323, 11.459], [-8.237, -7.321, 11.464], [-6.236, -7.961, 13.26], [-4.541, -0.825, 13.541], [-7.938, -0.822, 13.539], [-3.526, -6.423, 13.593], [-8.949, -6.421, 13.595], [-6.247, -11.006, 13.651], [-2.085, -3.871, 13.758], [-10.392, -9.934, 13.767], [-6.241, -3.356, 13.817], [-6.237, -0.009, 15.251], [-3.524, -4.743, 15.488], [-8.957, -4.742, 15.491], [-7.676, -2.369, 15.494], [-4.805, -2.371, 15.497], [-10.393, -7.118, 15.525], [-6.24, -9.452, 15.547], [-3.432, 0.012, 15.554], [-0.741, 0.014, 15.546], [-7.608, -7.108, 15.605], [-4.872, -7.108, 15.596], [-3.499, -9.433, 15.601], [-8.981, -9.434, 15.608], [-2.086, -2.375, 15.608], [-6.241, -4.803, 15.634], [-4.892, -0.781, 17.734], [-7.586, -0.778, 17.732], [-8.99, -3.135, 17.764], [-3.484, -3.139, 17.769], [-2.083, -5.52, 17.758], [-4.856, -10.258, 17.786], [-7.623, -10.26, 17.798], [-8.998, -7.88, 17.793], [-3.479, -7.881, 17.786], [-10.392, -10.269, 17.771], [-7.629, -5.52, 17.805], [-4.85, -5.521, 17.795], [-2.083, -0.77, 17.802], [-6.241, -3.149, 17.806], [-6.238, -7.889, 17.836], [-6.244, -1.587, 19.986], [-0.694, -1.565, 19.961], [-7.632, -3.937, 19.972], [-3.467, -1.572, 19.965], [-2.086, -3.944, 19.973], [-9.022, -6.29, 19.989], [-4.842, -3.939, 19.962], [-3.457, -6.296, 19.973], [-10.398, -8.664, 19.96], [-6.235, -6.298, 20.019], [-4.851, -8.672, 19.978], [-11.77, -11.042, 19.956], [-7.618, -8.669, 19.987], [-6.234, -11.042, 20.01], [-9.018, -11.051, 19.97], [-7.637, -2.355, 22.227], [-2.064, -2.351, 22.204], [-9.006, -4.708, 22.207], [-4.858, -2.334, 22.189], [-3.473, -4.704, 22.205], [-10.4, -7.095, 22.196], [-6.235, -4.711, 22.218], [-4.846, -7.074, 22.206], [-3.487, -9.464, 22.196], [-7.622, -7.085, 22.2], [-6.215, -9.458, 22.196], [-0.693, 0.001, 22.202], [-9.012, -9.458, 22.144], [-3.458, 0.005, 22.183], [-6.255, 0.009, 22.187]]}, "structure_relaxed_in_r2scan": {"lattice_angstrom": [[-8.308, 0.0, 0.0], [-4.154, -11.84, 0.0], [1.358, 4.257, 40.25]], "species": ["Ir", "Ir", "Ir", "Ir", "Ir", "Ir", "Ir", "Ir", "Ir", "Ir", "Ir", "Ir", "Ir", "Ir", "Ir", "Ir", "Ir", "Ir", "Ir", "Ir", "Ir", "Ir", "Ir", "Ir", "Ir", "Ir", "Ir", "Ir", "Ir", "Ir", "As", "As", "As", "As", "As", "Ga", "Ga", "Ga", "Ga", "In", "As", "As", "As", "As", "In", "In", "In", "Ga", "Ga", "Ga", "Ga", "As", "As", "As", "As", "As", "In", "As", "In", "As", "In", "As", "In", "Ga", "As", "Ga", "As", "Ga", "As", "Ga", "As", "As", "In", "As", "In", "As", "In", "As", "In", "Ga", "As", "Ga", "As", "Ga", "As", "Ga", "As", "As", "In", "As", "In", "As", "In", "As", "In", "Ga", "As", "Ga", "As", "Ga", "As", "Ga", "As", "As", "As", "As", "As", "In", "In", "In", "In", "Ga", "Ga", "Ga", "Ga", "As", "As", "As", "As", "In", "As", "As", "In", "In", "As", "As", "In", "Ga", "Ga", "Ga", "Ga", "As", "As", "As", "As", "Ir", "Ir", "Ir", "Ir", "Ir", "Ir", "Ir", "Ir", "Ir", "Ir", "Ir", "Ir", "Ir", "Ir", "Ir", "Ir", "Ir", "Ir", "Ir", "Ir", "Ir", "Ir", "Ir", "Ir", "Ir", "Ir", "Ir", "Ir", "Ir", "Ir", "Ir", "Ir", "Ir", "Ir", "Ir", "Ir", "Ir", "Ir", "Ir", "Ir", "Ir", "Ir", "Ir", "Ir", "Ir", "Ir", "Ir", "Ir", "Ir", "Ir", "Ir", "Ir", "Ir", "Ir", "Ir", "Ir", "Ir", "Ir", "Ir", "Ir"], "cartesian_positions_angstrom": [[-6.223, -0.293, -15.904], [-6.224, -5.021, -15.9], [-6.219, -9.765, -15.87], [-4.848, -2.653, -15.886], [-7.606, -2.654, -15.883], [-2.068, -2.666, -15.876], [-3.456, -0.29, -15.856], [-0.686, -0.284, -15.859], [-8.985, -9.772, -15.852], [-11.778, -9.778, -15.854], [-7.609, -7.385, -15.832], [-4.843, -7.383, -15.838], [-3.457, -5.04, -15.84], [-9.005, -5.034, -15.836], [-10.381, -7.383, -15.818], [-6.229, -3.453, -13.717], [-4.842, -1.14, -13.662], [-7.625, -1.139, -13.652], [-6.228, -8.191, -13.66], [-8.988, -3.44, -13.674], [-3.473, -3.441, -13.684], [-2.076, -1.114, -13.659], [-10.381, -10.577, -13.642], [-7.595, -5.807, -13.614], [-4.873, -5.808, -13.617], [-8.984, -8.19, -13.581], [-3.48, -8.194, -13.571], [-7.622, -10.568, -13.592], [-4.843, -10.574, -13.603], [-10.387, -5.801, -13.319], [-6.23, -0.381, -11.815], [-10.383, -9.091, -11.813], [-6.228, -9.727, -11.783], [-6.237, -4.849, -11.752], [-2.083, -3.91, -11.779], [-3.449, -0.532, -11.658], [-0.706, -0.537, -11.654], [-3.792, -6.653, -11.607], [-8.677, -6.652, -11.606], [-6.222, -3.006, -9.666], [-8.349, -1.385, -9.38], [-4.104, -1.377, -9.381], [-8.335, -7.235, -9.26], [-4.127, -7.236, -9.26], [-6.232, -8.796, -9.306], [-2.075, -2.993, -9.222], [-10.386, -8.844, -9.125], [-8.342, -0.053, -7.291], [-4.115, -0.05, -7.289], [-4.209, -5.854, -7.21], [-8.252, -5.854, -7.211], [-6.23, -4.447, -7.36], [-6.228, -10.476, -7.299], [-10.384, -10.58, -7.238], [-2.076, -4.611, -7.223], [-8.308, -7.283, -5.193], [-10.385, -8.88, -5.193], [-4.154, -7.283, -5.193], [-6.231, -8.88, -5.193], [-4.154, -1.363, -5.193], [-6.231, -2.96, -5.193], [-8.308, -1.363, -5.193], [-2.077, -2.96, -5.193], [-8.308, -5.92, -3.116], [-10.385, -10.478, -3.116], [-4.154, -5.92, -3.116], [-6.231, -10.478, -3.116], [-4.154, 0.0, -3.116], [-6.231, -4.557, -3.116], [-8.308, 0.0, -3.116], [-2.077, -4.557, -3.116], [-8.308, -7.283, -1.038], [-10.385, -8.88, -1.038], [-4.154, -7.283, -1.038], [-6.231, -8.88, -1.038], [-4.154, -1.363, -1.038], [-6.231, -2.96, -1.038], [-8.308, -1.363, -1.038], [-2.077, -2.96, -1.038], [-8.308, -5.92, 1.038], [-10.385, -10.478, 1.038], [-4.154, -5.92, 1.038], [-6.231, -10.478, 1.038], [-4.154, 0.0, 1.038], [-6.231, -4.557, 1.038], [-8.308, 0.0, 1.038], [-2.077, -4.557, 1.038], [-8.308, -7.283, 3.116], [-10.385, -8.88, 3.116], [-4.154, -7.283, 3.116], [-6.231, -8.88, 3.116], [-4.154, -1.363, 3.116], [-6.231, -2.96, 3.116], [-8.308, -1.363, 3.116], [-2.077, -2.96, 3.116], [-8.308, -5.92, 5.193], [-10.385, -10.478, 5.193], [-4.154, -5.92, 5.193], [-6.231, -10.478, 5.193], [-4.154, 0.0, 5.193], [-6.231, -4.557, 5.193], [-8.308, 0.0, 5.193], [-2.077, -4.557, 5.193], [-4.18, -7.309, 7.242], [-8.282, -7.309, 7.241], [-4.138, -1.338, 7.274], [-8.326, -1.339, 7.274], [-10.385, -8.851, 7.252], [-6.232, -2.923, 7.256], [-2.079, -2.961, 7.268], [-6.232, -8.968, 7.37], [-4.005, 0.192, 9.244], [-0.148, 0.192, 9.242], [-4.145, -5.991, 9.339], [-8.32, -5.99, 9.336], [-6.232, -4.668, 9.245], [-10.384, -10.512, 9.279], [-2.078, -4.607, 9.341], [-6.23, -10.197, 9.668], [-6.23, -2.924, 11.104], [-4.188, -1.326, 11.224], [-8.27, -1.323, 11.222], [-10.386, -8.837, 11.246], [-2.073, -2.86, 11.272], [-4.229, -7.324, 11.446], [-8.238, -7.32, 11.443], [-6.236, -7.904, 13.298], [-4.551, -0.86, 13.569], [-7.912, -0.851, 13.566], [-3.507, -6.422, 13.6], [-8.959, -6.423, 13.601], [-6.241, -11.006, 13.666], [-2.078, -3.873, 13.734], [-10.385, -9.929, 13.725], [-6.23, -3.4, 13.76], [-6.231, 0.02, 15.279], [-3.488, -4.742, 15.535], [-8.981, -4.739, 15.534], [-7.631, -2.388, 15.509], [-4.839, -2.39, 15.518], [-10.389, -7.122, 15.559], [-6.236, -9.458, 15.562], [-3.427, 0.013, 15.568], [-0.736, 0.017, 15.561], [-7.612, -7.106, 15.592], [-4.858, -7.111, 15.587], [-3.479, -9.448, 15.603], [-8.993, -9.448, 15.612], [-2.084, -2.369, 15.611], [-6.235, -4.794, 15.642], [-4.887, -0.788, 17.741], [-7.588, -0.794, 17.747], [-8.99, -3.141, 17.769], [-3.479, -3.144, 17.777], [-2.086, -5.532, 17.78], [-4.847, -10.26, 17.78], [-7.634, -10.264, 17.792], [-8.995, -7.892, 17.789], [-3.475, -7.898, 17.79], [-10.392, -10.265, 17.786], [-7.622, -5.533, 17.794], [-4.849, -5.528, 17.79], [-2.086, -0.788, 17.796], [-6.243, -3.154, 17.809], [-6.242, -7.889, 17.819], [-6.251, -1.587, 19.989], [-0.704, -1.574, 19.966], [-7.639, -3.941, 19.98], [-3.477, -1.576, 19.966], [-2.093, -3.946, 19.983], [-9.022, -6.299, 19.99], [-4.848, -3.945, 19.98], [-3.47, -6.309, 19.983], [-10.401, -8.667, 19.976], [-6.242, -6.301, 20.012], [-4.855, -8.68, 19.982], [-11.789, -11.047, 19.963], [-7.628, -8.676, 19.994], [-6.242, -11.043, 20.007], [-9.019, -11.051, 19.979], [-7.636, -2.356, 22.214], [-2.083, -2.352, 22.201], [-9.012, -4.719, 22.21], [-4.867, -2.35, 22.182], [-3.475, -4.713, 22.204], [-10.406, -7.104, 22.193], [-6.252, -4.713, 22.208], [-4.861, -7.089, 22.198], [-3.489, -9.467, 22.187], [-7.626, -7.09, 22.195], [-6.235, -9.459, 22.189], [-0.705, -0.003, 22.207], [-9.019, -9.469, 22.154], [-3.472, 0.002, 22.184], [-6.26, 0.005, 22.185]]}}, {"contact_face": "(100)", "contact_strains_percent": [2.5, -2.6], "area_angstrom2": 73.8, "formula": "As39Ga22In18Ir70", "electron_barrier_eV": -0.23, "hole_barrier_eV": 0.75, "interface_energy_J_per_m2": 0.8, "rough_electron_barriers_at_the_semiconductors_upper_and_lower_faces_from_the_field_in_its_middle_eV": [-0.02, -0.44], "k_mesh": [4, 2, 1], "largest_force_eV_per_angstrom": 0.054, "relaxation_settled": true, "thickest_mixed_layer_angstrom": 0.0, "contact_atoms": 70, "contact_atoms_over_3.6_angstrom_from_the_semiconductors": 44, "structure_from_the_learned_potential": {"lattice_angstrom": [[0.0, 5.92, 0.0], [-12.462, 0.0, 0.0], [1.861, -2.681, 40.417]], "species": ["Ir", "Ir", "Ir", "Ir", "Ir", "Ir", "Ir", "Ir", "Ir", "Ir", "Ir", "Ir", "Ir", "Ir", "Ir", "Ir", "Ir", "Ir", "Ir", "Ir", "As", "As", "As", "Ga", "Ga", "Ga", "Ga", "As", "As", "As", "In", "In", "In", "Ga", "Ga", "Ga", "As", "As", "As", "As", "In", "As", "In", "As", "In", "Ga", "As", "Ga", "As", "Ga", "As", "As", "In", "As", "In", "As", "In", "Ga", "As", "Ga", "As", "Ga", "As", "As", "In", "As", "In", "As", "In", "Ga", "As", "Ga", "As", "Ga", "As", "As", "As", "As", "In", "In", "In", "Ga", "As", "Ga", "Ga", "As", "As", "As", "In", "In", "As", "As", "In", "Ga", "Ga", "Ga", "As", "As", "As", "Ir", "Ir", "Ir", "Ir", "Ir", "Ir", "Ir", "Ir", "Ir", "Ir", "Ir", "Ir", "Ir", "Ir", "Ir", "Ir", "Ir", "Ir", "Ir", "Ir", "Ir", "Ir", "Ir", "Ir", "Ir", "Ir", "Ir", "Ir", "Ir", "Ir", "Ir", "Ir", "Ir", "Ir", "Ir", "Ir", "Ir", "Ir", "Ir", "Ir", "Ir", "Ir", "Ir", "Ir", "Ir", "Ir", "Ir", "Ir", "Ir", "Ir"], "cartesian_positions_angstrom": [[-3.276, 1.063, -15.46], [-7.027, 2.236, -15.445], [-4.587, 3.366, -15.456], [-12.024, 5.75, -15.424], [-2.038, 4.575, -15.423], [-5.803, 5.762, -15.42], [-0.811, 2.188, -15.401], [-8.304, 4.545, -15.39], [-9.541, 1.009, -15.368], [-10.775, 3.396, -15.362], [-3.914, 5.193, -13.674], [-7.653, 0.433, -13.585], [-0.206, 3.986, -13.495], [-2.732, 2.832, -13.489], [-5.163, 1.61, -13.503], [-1.464, 0.415, -13.464], [-11.45, 1.561, -13.443], [-8.84, 2.781, -13.43], [-6.386, 4.01, -13.357], [-10.163, 5.172, -13.325], [-10.62, 3.176, -11.9], [-6.963, 2.074, -11.889], [-3.402, 0.918, -11.872], [-4.424, 3.907, -11.726], [-0.966, 2.308, -11.778], [-8.191, 4.915, -11.719], [-12.17, 5.693, -11.688], [-0.082, 4.887, -9.32], [-4.113, 4.138, -9.319], [-8.234, 4.579, -9.298], [-1.818, 2.824, -9.394], [-6.348, 2.771, -9.26], [-10.494, 3.292, -9.18], [-4.126, 5.821, -7.338], [-8.324, 5.946, -7.233], [-12.46, 6.018, -7.181], [-10.381, 1.428, -7.326], [-2.086, 1.355, -7.267], [-6.215, 1.237, -7.217], [-8.308, 4.557, -5.193], [-10.385, 2.96, -5.193], [-4.154, 4.557, -5.193], [-6.231, 2.96, -5.193], [-12.462, 4.557, -5.193], [-2.077, 2.96, -5.193], [-8.308, 0.0, -3.116], [-10.385, 1.363, -3.116], [-4.154, 0.0, -3.116], [-6.231, 1.363, -3.116], [-12.462, 0.0, -3.116], [-2.077, 1.363, -3.116], [-8.308, 4.557, -1.038], [-10.385, 2.96, -1.038], [-4.154, 4.557, -1.038], [-6.231, 2.96, -1.038], [-12.462, 4.557, -1.038], [-2.077, 2.96, -1.038], [-8.308, 0.0, 1.038], [-10.385, 1.363, 1.038], [-4.154, 0.0, 1.038], [-6.231, 1.363, 1.038], [-12.462, 0.0, 1.038], [-2.077, 1.363, 1.038], [-8.308, 4.557, 3.116], [-10.385, 2.96, 3.116], [-4.154, 4.557, 3.116], [-6.231, 2.96, 3.116], [-12.462, 4.557, 3.116], [-2.077, 2.96, 3.116], [-8.308, 0.0, 5.193], [-10.385, 1.363, 5.193], [-4.154, 0.0, 5.193], [-6.231, 1.363, 5.193], [-12.462, 0.0, 5.193], [-2.077, 1.363, 5.193], [-8.318, 4.52, 7.206], [-4.076, 4.547, 7.267], [-0.072, 4.554, 7.284], [-6.172, 3.005, 7.235], [-10.447, 2.987, 7.253], [-2.082, 2.827, 7.386], [-8.298, 5.985, 9.162], [-6.154, 1.254, 9.209], [-0.194, 6.012, 9.294], [-3.974, 5.938, 9.321], [-10.445, 1.3, 9.294], [-2.1, 1.568, 9.697], [-8.225, 4.421, 11.037], [-10.483, 3.071, 11.159], [-6.081, 2.868, 11.182], [-4.122, 4.549, 11.477], [-12.42, 4.783, 11.5], [-1.946, 3.783, 13.01], [-8.203, 5.183, 13.264], [-5.064, 5.231, 13.629], [-11.562, 5.583, 13.656], [-2.533, 0.808, 13.728], [-6.408, 2.043, 13.762], [-10.194, 2.862, 13.832], [-6.998, 6.019, 15.145], [-9.575, 4.86, 15.211], [-4.51, 1.312, 15.215], [-8.28, 2.482, 15.354], [-12.042, 3.668, 15.385], [-2.026, 2.528, 15.396], [-3.281, 4.851, 15.428], [-0.821, 6.032, 15.438], [-10.826, 1.264, 15.458], [-5.77, 3.662, 15.463], [-7.666, 4.268, 17.236], [-8.917, 0.692, 17.242], [-3.927, 3.062, 17.277], [-5.16, 5.487, 17.269], [-10.151, 3.099, 17.281], [-0.205, 1.884, 17.302], [-2.699, 0.723, 17.302], [-6.43, 1.856, 17.284], [-1.413, 4.281, 17.322], [-11.411, 5.407, 17.33], [-8.299, 2.486, 19.197], [-7.056, 6.024, 19.177], [-5.799, 3.674, 19.18], [-10.776, 1.3, 19.198], [-9.521, 4.858, 19.2], [-2.066, 2.488, 19.21], [-0.804, 6.05, 19.242], [-12.041, 3.652, 19.237], [-4.556, 1.306, 19.231], [-3.316, 4.853, 19.207], [-8.902, 0.717, 21.139], [-7.684, 4.254, 21.139], [-6.423, 1.895, 21.147], [-11.404, 5.454, 21.146], [-10.148, 3.083, 21.158], [-2.69, 0.706, 21.145], [-1.439, 4.26, 21.147], [-0.173, 1.9, 21.147], [-5.192, 5.436, 21.137], [-3.944, 3.077, 21.136], [-9.527, 4.866, 23.107], [-8.29, 2.483, 23.106], [-7.064, 6.029, 23.069], [-12.012, 3.673, 23.063], [-10.789, 1.285, 23.083], [-3.307, 4.842, 23.036], [-2.063, 2.486, 23.086], [-0.806, 6.051, 23.065], [-5.814, 3.671, 23.103], [-4.563, 1.311, 23.074]]}, "structure_relaxed_in_r2scan": {"lattice_angstrom": [[0.0, 5.92, 0.0], [-12.462, 0.0, 0.0], [1.863, -2.698, 40.374]], "species": ["Ir", "Ir", "Ir", "Ir", "Ir", "Ir", "Ir", "Ir", "Ir", "Ir", "Ir", "Ir", "Ir", "Ir", "Ir", "Ir", "Ir", "Ir", "Ir", "Ir", "As", "As", "As", "Ga", "Ga", "Ga", "Ga", "As", "As", "As", "In", "In", "In", "Ga", "Ga", "Ga", "As", "As", "As", "As", "In", "As", "In", "As", "In", "Ga", "As", "Ga", "As", "Ga", "As", "As", "In", "As", "In", "As", "In", "Ga", "As", "Ga", "As", "Ga", "As", "As", "In", "As", "In", "As", "In", "Ga", "As", "Ga", "As", "Ga", "As", "As", "As", "As", "In", "In", "In", "Ga", "As", "Ga", "Ga", "As", "As", "As", "In", "In", "As", "As", "In", "Ga", "Ga", "Ga", "As", "As", "As", "Ir", "Ir", "Ir", "Ir", "Ir", "Ir", "Ir", "Ir", "Ir", "Ir", "Ir", "Ir", "Ir", "Ir", "Ir", "Ir", "Ir", "Ir", "Ir", "Ir", "Ir", "Ir", "Ir", "Ir", "Ir", "Ir", "Ir", "Ir", "Ir", "Ir", "Ir", "Ir", "Ir", "Ir", "Ir", "Ir", "Ir", "Ir", "Ir", "Ir", "Ir", "Ir", "Ir", "Ir", "Ir", "Ir", "Ir", "Ir", "Ir", "Ir"], "cartesian_positions_angstrom": [[-3.29, 1.065, -15.436], [-7.031, 2.24, -15.416], [-4.568, 3.384, -15.436], [-12.025, 5.765, -15.404], [-2.037, 4.58, -15.401], [-5.808, 5.764, -15.41], [-0.815, 2.2, -15.388], [-8.287, 4.57, -15.393], [-9.544, 1.013, -15.364], [-10.774, 3.401, -15.356], [-3.923, 5.202, -13.648], [-7.652, 0.448, -13.56], [-0.204, 3.985, -13.486], [-2.73, 2.834, -13.475], [-5.159, 1.615, -13.497], [-1.47, 0.423, -13.455], [-11.443, 1.585, -13.447], [-8.854, 2.788, -13.434], [-6.403, 4.013, -13.342], [-10.169, 5.172, -13.317], [-10.626, 3.186, -11.879], [-6.964, 2.076, -11.877], [-3.4, 0.886, -11.869], [-4.411, 3.881, -11.736], [-0.967, 2.318, -11.756], [-8.193, 4.927, -11.712], [-12.168, 5.722, -11.701], [-0.08, 4.91, -9.312], [-4.124, 4.139, -9.317], [-8.24, 4.575, -9.287], [-1.804, 2.846, -9.38], [-6.36, 2.762, -9.256], [-10.509, 3.296, -9.169], [-4.12, 5.81, -7.355], [-8.326, 5.95, -7.232], [-12.458, 6.025, -7.176], [-10.379, 1.431, -7.321], [-2.087, 1.357, -7.256], [-6.211, 1.23, -7.213], [-8.308, 4.557, -5.193], [-10.385, 2.96, -5.193], [-4.154, 4.557, -5.193], [-6.231, 2.96, -5.193], [-12.462, 4.557, -5.193], [-2.077, 2.96, -5.193], [-8.308, 0.0, -3.116], [-10.385, 1.363, -3.116], [-4.154, 0.0, -3.116], [-6.231, 1.363, -3.116], [-12.462, 0.0, -3.116], [-2.077, 1.363, -3.116], [-8.308, 4.557, -1.038], [-10.385, 2.96, -1.038], [-4.154, 4.557, -1.038], [-6.231, 2.96, -1.038], [-12.462, 4.557, -1.038], [-2.077, 2.96, -1.038], [-8.308, 0.0, 1.038], [-10.385, 1.363, 1.038], [-4.154, 0.0, 1.038], [-6.231, 1.363, 1.038], [-12.462, 0.0, 1.038], [-2.077, 1.363, 1.038], [-8.308, 4.557, 3.116], [-10.385, 2.96, 3.116], [-4.154, 4.557, 3.116], [-6.231, 2.96, 3.116], [-12.462, 4.557, 3.116], [-2.077, 2.96, 3.116], [-8.308, 0.0, 5.193], [-10.385, 1.363, 5.193], [-4.154, 0.0, 5.193], [-6.231, 1.363, 5.193], [-12.462, 0.0, 5.193], [-2.077, 1.363, 5.193], [-8.314, 4.522, 7.205], [-4.08, 4.56, 7.268], [-0.069, 4.561, 7.28], [-6.168, 3.004, 7.248], [-10.442, 2.989, 7.261], [-2.086, 2.838, 7.388], [-8.289, 5.99, 9.166], [-6.151, 1.261, 9.223], [-0.194, 6.029, 9.297], [-3.977, 5.934, 9.351], [-10.439, 1.304, 9.297], [-2.102, 1.582, 9.691], [-8.218, 4.446, 11.054], [-10.47, 3.086, 11.162], [-6.083, 2.866, 11.211], [-4.107, 4.534, 11.477], [-12.406, 4.795, 11.477], [-1.895, 3.852, 13.071], [-8.222, 5.251, 13.285], [-5.075, 5.216, 13.631], [-11.562, 5.602, 13.656], [-2.544, 0.837, 13.722], [-6.414, 2.035, 13.772], [-10.214, 2.873, 13.825], [-6.999, 6.017, 15.212], [-9.587, 4.852, 15.229], [-4.511, 1.298, 15.244], [-8.29, 2.476, 15.362], [-12.052, 3.666, 15.379], [-2.031, 2.513, 15.389], [-3.284, 4.838, 15.411], [-0.829, 6.037, 15.419], [-10.819, 1.265, 15.443], [-5.782, 3.656, 15.437], [-7.663, 4.26, 17.248], [-8.924, 0.684, 17.252], [-3.922, 3.065, 17.273], [-5.17, 5.464, 17.266], [-10.157, 3.09, 17.271], [-0.202, 1.888, 17.285], [-2.695, 0.71, 17.282], [-6.432, 1.859, 17.272], [-1.424, 4.268, 17.296], [-11.418, 5.415, 17.302], [-8.297, 2.476, 19.18], [-7.054, 6.021, 19.17], [-5.799, 3.663, 19.168], [-10.777, 1.293, 19.182], [-9.527, 4.846, 19.184], [-2.062, 2.484, 19.19], [-0.808, 6.043, 19.213], [-12.036, 3.65, 19.219], [-4.557, 1.301, 19.208], [-3.318, 4.846, 19.189], [-8.91, 0.702, 21.125], [-7.679, 4.249, 21.119], [-6.43, 1.886, 21.136], [-11.402, 5.444, 21.128], [-10.145, 3.072, 21.135], [-2.684, 0.699, 21.125], [-1.436, 4.256, 21.132], [-0.18, 1.887, 21.125], [-5.187, 5.435, 21.127], [-3.95, 3.07, 21.114], [-9.531, 4.854, 23.086], [-8.29, 2.475, 23.085], [-7.061, 6.019, 23.06], [-12.022, 3.66, 23.046], [-10.782, 1.28, 23.07], [-3.308, 4.831, 23.023], [-2.06, 2.476, 23.066], [-0.803, 6.041, 23.045], [-5.811, 3.668, 23.079], [-4.558, 1.304, 23.056]]}}, {"contact_face": "(110)", "contact_strains_percent": [2.7, 1.9], "area_angstrom2": 98.4, "formula": "As48Ga25In25Ir90", "electron_barrier_eV": 0.01, "hole_barrier_eV": 0.51, "interface_energy_J_per_m2": 1.08, "rough_electron_barriers_at_the_semiconductors_upper_and_lower_faces_from_the_field_in_its_middle_eV": [-0.06, 0.08], "k_mesh": [4, 2, 1], "largest_force_eV_per_angstrom": 0.097, "relaxation_settled": true, "thickest_mixed_layer_angstrom": 1.6, "contact_atoms": 90, "contact_atoms_over_3.6_angstrom_from_the_semiconductors": 52, "structure_from_the_learned_potential": {"lattice_angstrom": [[8.308, 0.0, 0.0], [0.0, 11.84, 0.0], [2.272, 4.504, 38.48]], "species": ["Ir", "Ir", "Ir", "Ir", "Ir", "Ir", "Ir", "Ir", "Ir", "Ir", "Ir", "Ir", "Ir", "Ir", "Ir", "Ir", "Ir", "Ir", "Ir", "Ir", "Ga", "Ir", "Ir", "Ir", "Ir", "As", "Ir", "Ga", "As", "Ir", "Ga", "As", "In", "Ga", "As", "As", "As", "As", "In", "In", "In", "As", "In", "Ga", "Ga", "Ga", "Ga", "As", "As", "As", "As", "As", "In", "As", "In", "As", "In", "As", "In", "Ga", "As", "Ga", "As", "Ga", "As", "Ga", "As", "As", "In", "As", "In", "As", "In", "As", "In", "Ga", "As", "Ga", "As", "Ga", "As", "Ga", "As", "As", "In", "As", "In", "As", "In", "As", "In", "Ga", "As", "Ga", "As", "Ga", "As", "Ga", "As", "As", "As", "As", "As", "In", "In", "In", "In", "Ga", "Ga", "Ga", "As", "As", "As", "Ga", "As", "As", "As", "As", "In", "In", "In", "In", "Ir", "Ga", "As", "Ir", "Ir", "Ir", "Ir", "Ir", "Ir", "Ir", "Ir", "Ir", "Ir", "Ir", "Ir", "Ir", "Ir", "Ir", "Ir", "Ir", "Ir", "Ir", "Ir", "Ir", "Ir", "Ir", "Ir", "Ir", "Ir", "Ir", "Ir", "Ir", "Ir", "Ir", "Ir", "Ir", "Ir", "Ir", "Ir", "Ir", "Ir", "Ir", "Ir", "Ir", "Ir", "Ir", "Ir", "Ir", "Ir", "Ir", "Ir", "Ir", "Ir", "Ir", "Ir", "Ir", "Ir", "Ir", "Ir", "Ir", "Ir", "Ir", "Ir", "Ir", "Ir", "Ir"], "cartesian_positions_angstrom": [[2.79, 9.921, -15.804], [6.476, 11.277, -15.813], [8.274, 5.969, -15.794], [5.551, 2.049, -15.744], [7.404, 8.624, -15.774], [0.962, 3.313, -15.765], [4.611, 4.682, -15.679], [1.875, 0.702, -15.734], [3.711, 7.29, -15.711], [2.268, 5.396, -14.495], [4.216, 11.903, -14.489], [5.13, 9.307, -14.43], [7.919, 1.322, -14.432], [1.377, 8.02, -14.451], [6.919, 3.965, -14.406], [3.263, 2.659, -14.378], [0.486, 10.59, -14.42], [5.962, 6.611, -14.289], [6.468, 11.255, -13.209], [8.335, 6.012, -13.111], [2.838, 9.971, -13.16], [7.435, 8.659, -13.076], [0.908, 3.446, -13.073], [3.592, 7.539, -13.025], [2.023, 0.509, -13.013], [5.071, 3.441, -12.881], [6.975, 2.071, -12.022], [2.53, 5.056, -12.045], [1.242, 7.714, -11.859], [4.891, 5.522, -11.656], [-0.007, 11.422, -11.631], [5.622, 7.84, -11.683], [4.521, 0.503, -11.669], [7.339, 4.629, -11.326], [1.136, 1.914, -11.278], [4.051, 10.652, -9.447], [4.443, 4.487, -9.451], [8.268, 10.522, -9.327], [6.308, 2.487, -9.473], [2.015, 8.932, -9.384], [6.106, 9.061, -9.3], [8.172, 4.425, -9.016], [2.146, 3.193, -9.121], [4.211, 5.874, -7.338], [4.116, 11.78, -7.256], [0.009, 11.862, -7.24], [8.284, 5.998, -7.217], [2.12, 7.271, -7.335], [6.21, 7.339, -7.317], [2.101, 1.355, -7.251], [6.193, 1.265, -7.216], [0.0, 10.478, -5.193], [6.231, 8.88, -5.193], [0.0, 4.557, -5.193], [6.231, 2.96, -5.193], [4.154, 10.478, -5.193], [2.077, 8.88, -5.193], [4.154, 4.557, -5.193], [2.077, 2.96, -5.193], [0.0, 0.0, -3.116], [6.231, 7.283, -3.116], [0.0, 5.92, -3.116], [6.231, 1.363, -3.116], [4.154, 0.0, -3.116], [2.077, 7.283, -3.116], [4.154, 5.92, -3.116], [2.077, 1.363, -3.116], [0.0, 10.478, -1.038], [6.231, 8.88, -1.038], [0.0, 4.557, -1.038], [6.231, 2.96, -1.038], [4.154, 10.478, -1.038], [2.077, 8.88, -1.038], [4.154, 4.557, -1.038], [2.077, 2.96, -1.038], [0.0, 0.0, 1.038], [6.231, 7.283, 1.038], [0.0, 5.92, 1.038], [6.231, 1.363, 1.038], [4.154, 0.0, 1.038], [2.077, 7.283, 1.038], [4.154, 5.92, 1.038], [2.077, 1.363, 1.038], [0.0, 10.478, 3.116], [6.231, 8.88, 3.116], [0.0, 4.557, 3.116], [6.231, 2.96, 3.116], [4.154, 10.478, 3.116], [2.077, 8.88, 3.116], [4.154, 4.557, 3.116], [2.077, 2.96, 3.116], [0.0, 0.0, 5.193], [6.231, 7.283, 5.193], [0.0, 5.92, 5.193], [6.231, 1.363, 5.193], [4.154, 0.0, 5.193], [2.077, 7.283, 5.193], [4.154, 5.92, 5.193], [2.077, 1.363, 5.193], [8.246, 10.396, 7.148], [4.102, 10.448, 7.186], [8.289, 4.616, 7.362], [4.228, 4.562, 7.36], [2.07, 3.07, 7.243], [6.164, 8.868, 7.227], [2.045, 8.871, 7.251], [6.255, 2.899, 7.358], [8.282, 11.652, 9.199], [3.964, 11.862, 9.142], [0.163, 6.161, 9.345], [1.883, 1.356, 9.273], [2.339, 7.34, 9.319], [6.349, 7.432, 9.349], [4.379, 5.812, 9.553], [6.106, 1.191, 9.536], [1.989, 4.407, 11.328], [0.917, 10.199, 11.337], [3.379, 10.949, 11.396], [5.253, 2.751, 11.646], [6.651, 8.83, 11.596], [3.148, 7.829, 11.803], [1.248, 1.536, 11.843], [4.18, 5.181, 11.944], [6.089, 11.817, 12.192], [7.916, 6.102, 12.124], [4.608, 9.807, 13.133], [3.726, 0.663, 13.225], [0.792, 8.558, 13.222], [1.764, 5.864, 13.282], [8.284, 11.219, 13.304], [2.785, 3.238, 13.34], [6.455, 4.573, 13.354], [5.484, 7.119, 13.367], [7.335, 1.953, 13.38], [2.278, 10.475, 14.602], [0.442, 3.874, 14.632], [7.826, 6.565, 14.673], [6.865, 9.162, 14.659], [3.186, 7.86, 14.649], [1.373, 1.282, 14.67], [4.153, 5.195, 14.676], [5.052, 2.586, 14.678], [5.984, 11.82, 14.738], [4.587, 9.84, 15.92], [0.898, 8.517, 15.941], [3.657, 0.596, 15.96], [1.839, 5.877, 15.977], [8.289, 11.125, 16.003], [5.493, 7.21, 16.006], [2.761, 3.248, 16.008], [6.462, 4.565, 16.005], [7.377, 1.925, 16.024], [3.193, 7.864, 17.336], [7.823, 6.551, 17.37], [4.13, 5.23, 17.366], [2.283, 10.483, 17.318], [6.894, 9.172, 17.366], [1.372, 1.265, 17.349], [5.983, 11.788, 17.383], [0.44, 3.913, 17.317], [5.062, 2.592, 17.345], [0.897, 8.515, 18.691], [5.51, 7.202, 18.699], [1.825, 5.883, 18.688], [8.287, 11.139, 18.729], [4.587, 9.829, 18.672], [7.368, 1.923, 18.699], [3.671, 0.616, 18.674], [6.438, 4.569, 18.682], [2.744, 3.249, 18.7], [6.895, 9.171, 20.047], [3.212, 7.857, 20.011], [7.824, 6.551, 20.032], [5.979, 11.799, 20.05], [2.285, 10.49, 19.99], [5.062, 2.584, 19.988], [1.364, 1.275, 20.028], [4.138, 5.211, 20.036], [0.444, 3.913, 19.992], [4.59, 9.821, 21.332], [0.909, 8.517, 21.405], [5.517, 7.193, 21.402], [3.659, 0.622, 21.368], [8.28, 11.135, 21.431], [2.753, 3.237, 21.378], [7.362, 1.941, 21.372], [1.835, 5.897, 21.363], [6.444, 4.568, 21.359]]}, "structure_relaxed_in_r2scan": {"lattice_angstrom": [[8.308, 0.0, 0.0], [0.0, 11.84, 0.0], [2.28, 4.485, 38.451]], "species": ["Ir", "Ir", "Ir", "Ir", "Ir", "Ir", "Ir", "Ir", "Ir", "Ir", "Ir", "Ir", "Ir", "Ir", "Ir", "Ir", "Ir", "Ir", "Ir", "Ir", "Ga", "Ir", "Ir", "Ir", "Ir", "As", "Ir", "Ga", "As", "Ir", "Ga", "As", "In", "Ga", "As", "As", "As", "As", "In", "In", "In", "As", "In", "Ga", "Ga", "Ga", "Ga", "As", "As", "As", "As", "As", "In", "As", "In", "As", "In", "As", "In", "Ga", "As", "Ga", "As", "Ga", "As", "Ga", "As", "As", "In", "As", "In", "As", "In", "As", "In", "Ga", "As", "Ga", "As", "Ga", "As", "Ga", "As", "As", "In", "As", "In", "As", "In", "As", "In", "Ga", "As", "Ga", "As", "Ga", "As", "Ga", "As", "As", "As", "As", "As", "In", "In", "In", "In", "Ga", "Ga", "Ga", "As", "As", "As", "Ga", "As", "As", "As", "As", "In", "In", "In", "In", "Ir", "Ga", "As", "Ir", "Ir", "Ir", "Ir", "Ir", "Ir", "Ir", "Ir", "Ir", "Ir", "Ir", "Ir", "Ir", "Ir", "Ir", "Ir", "Ir", "Ir", "Ir", "Ir", "Ir", "Ir", "Ir", "Ir", "Ir", "Ir", "Ir", "Ir", "Ir", "Ir", "Ir", "Ir", "Ir", "Ir", "Ir", "Ir", "Ir", "Ir", "Ir", "Ir", "Ir", "Ir", "Ir", "Ir", "Ir", "Ir", "Ir", "Ir", "Ir", "Ir", "Ir", "Ir", "Ir", "Ir", "Ir", "Ir", "Ir", "Ir", "Ir", "Ir", "Ir", "Ir", "Ir"], "cartesian_positions_angstrom": [[2.784, 9.925, -15.818], [6.467, 11.28, -15.786], [8.24, 5.972, -15.78], [5.544, 2.059, -15.754], [7.393, 8.63, -15.762], [0.96, 3.325, -15.74], [4.602, 4.702, -15.715], [1.875, 0.723, -15.741], [3.694, 7.301, -15.721], [2.23, 5.43, -14.482], [4.2, 11.893, -14.469], [5.128, 9.313, -14.423], [7.926, 1.342, -14.433], [1.358, 8.014, -14.458], [6.937, 3.975, -14.364], [3.273, 2.674, -14.374], [0.449, 10.606, -14.417], [5.942, 6.68, -14.331], [6.445, 11.296, -13.19], [8.28, 6.046, -13.103], [2.82, 9.979, -13.234], [7.429, 8.662, -13.066], [0.922, 3.444, -13.049], [3.562, 7.511, -13.03], [2.004, 0.561, -13.036], [5.056, 3.435, -12.902], [6.953, 2.116, -12.045], [2.602, 5.038, -12.081], [1.261, 7.692, -11.837], [4.962, 5.501, -11.65], [0.021, 11.367, -11.681], [5.611, 7.831, -11.697], [4.495, 0.502, -11.657], [7.389, 4.627, -11.299], [1.104, 1.884, -11.233], [4.049, 10.648, -9.453], [4.461, 4.484, -9.446], [8.28, 10.524, -9.34], [6.303, 2.513, -9.461], [2.02, 8.927, -9.387], [6.117, 9.058, -9.322], [8.191, 4.413, -8.99], [2.163, 3.191, -9.13], [4.213, 5.875, -7.345], [4.122, 11.778, -7.258], [0.017, 11.855, -7.246], [8.291, 6.008, -7.212], [2.126, 7.278, -7.333], [6.212, 7.346, -7.321], [2.106, 1.358, -7.252], [6.202, 1.256, -7.205], [0.0, 10.478, -5.193], [6.231, 8.88, -5.193], [0.0, 4.557, -5.193], [6.231, 2.96, -5.193], [4.154, 10.478, -5.193], [2.077, 8.88, -5.193], [4.154, 4.557, -5.193], [2.077, 2.96, -5.193], [0.0, 0.0, -3.116], [6.231, 7.283, -3.116], [0.0, 5.92, -3.116], [6.231, 1.363, -3.116], [4.154, 0.0, -3.116], [2.077, 7.283, -3.116], [4.154, 5.92, -3.116], [2.077, 1.363, -3.116], [0.0, 10.478, -1.038], [6.231, 8.88, -1.038], [0.0, 4.557, -1.038], [6.231, 2.96, -1.038], [4.154, 10.478, -1.038], [2.077, 8.88, -1.038], [4.154, 4.557, -1.038], [2.077, 2.96, -1.038], [0.0, 0.0, 1.038], [6.231, 7.283, 1.038], [0.0, 5.92, 1.038], [6.231, 1.363, 1.038], [4.154, 0.0, 1.038], [2.077, 7.283, 1.038], [4.154, 5.92, 1.038], [2.077, 1.363, 1.038], [0.0, 10.478, 3.116], [6.231, 8.88, 3.116], [0.0, 4.557, 3.116], [6.231, 2.96, 3.116], [4.154, 10.478, 3.116], [2.077, 8.88, 3.116], [4.154, 4.557, 3.116], [2.077, 2.96, 3.116], [0.0, 0.0, 5.193], [6.231, 7.283, 5.193], [0.0, 5.92, 5.193], [6.231, 1.363, 5.193], [4.154, 0.0, 5.193], [2.077, 7.283, 5.193], [4.154, 5.92, 5.193], [2.077, 1.363, 5.193], [8.257, 10.394, 7.14], [4.097, 10.456, 7.189], [8.281, 4.638, 7.366], [4.226, 4.574, 7.348], [2.064, 3.072, 7.258], [6.163, 8.887, 7.214], [2.052, 8.864, 7.266], [6.25, 2.914, 7.333], [8.309, 11.662, 9.194], [3.994, 11.861, 9.168], [0.122, 6.244, 9.339], [1.9, 1.365, 9.292], [2.339, 7.344, 9.349], [6.307, 7.491, 9.359], [4.37, 5.806, 9.575], [6.129, 1.236, 9.478], [1.998, 4.397, 11.304], [0.923, 10.207, 11.303], [3.39, 10.938, 11.406], [5.267, 2.708, 11.658], [6.675, 8.83, 11.664], [3.146, 7.81, 11.848], [1.268, 1.55, 11.879], [4.184, 5.156, 11.963], [6.088, 11.817, 12.224], [7.888, 6.045, 12.113], [4.59, 9.807, 13.195], [3.723, 0.646, 13.26], [0.813, 8.581, 13.25], [1.767, 5.826, 13.279], [8.282, 11.187, 13.311], [2.793, 3.259, 13.358], [6.447, 4.551, 13.367], [5.512, 7.083, 13.354], [7.339, 1.942, 13.384], [2.272, 10.477, 14.658], [0.444, 3.868, 14.66], [7.834, 6.542, 14.68], [6.87, 9.171, 14.657], [3.205, 7.848, 14.662], [1.365, 1.27, 14.664], [4.15, 5.201, 14.682], [5.062, 2.586, 14.675], [5.972, 11.818, 14.737], [4.574, 9.828, 15.958], [0.902, 8.492, 15.944], [3.657, 0.596, 15.975], [1.826, 5.873, 15.986], [8.29, 11.129, 16.001], [5.508, 7.209, 15.996], [2.756, 3.234, 16.003], [6.452, 4.56, 16.002], [7.364, 1.924, 16.026], [3.203, 7.855, 17.345], [7.826, 6.532, 17.36], [4.122, 5.226, 17.364], [2.279, 10.483, 17.324], [6.89, 9.17, 17.349], [1.368, 1.274, 17.345], [5.98, 11.78, 17.38], [0.442, 3.893, 17.328], [5.057, 2.584, 17.339], [0.897, 8.51, 18.684], [5.52, 7.186, 18.687], [1.832, 5.885, 18.687], [8.278, 11.133, 18.711], [4.578, 9.813, 18.682], [7.363, 1.921, 18.704], [3.668, 0.616, 18.686], [6.439, 4.552, 18.679], [2.747, 3.245, 18.696], [6.896, 9.156, 20.03], [3.212, 7.851, 20.019], [7.83, 6.549, 20.022], [5.974, 11.792, 20.03], [2.271, 10.482, 19.995], [5.056, 2.582, 19.966], [1.36, 1.273, 20.013], [4.148, 5.208, 20.006], [0.444, 3.916, 19.998], [4.593, 9.814, 21.339], [0.907, 8.509, 21.4], [5.522, 7.183, 21.389], [3.658, 0.601, 21.367], [8.27, 11.145, 21.404], [2.752, 3.239, 21.368], [7.358, 1.95, 21.359], [1.833, 5.892, 21.36], [6.445, 4.56, 21.362]]}}], "notes_on_the_results": {"notes": ["at electron barriers under 0.17 eV the Fermi level is inside r²SCAN's own conduction band, whose electrons may hold the barrier up", "in 1 of its 3 cells the two crystals have mixed, so the interface isn't abrupt: the barrier there is that of the mixed layer found, and not of the contact's own crystal and face, and the interface energy includes the heat of that reaction, as far as this thin cell and short search let it go", "the search could add or remove atoms at the chemical potentials given, as if from a reservoir, and the interface energy includes what that gained; had the two crystals been their only source, with pure elements left over or the alloy's proportions shifted, the same cells would give 0.98 J/m², or less if those elements reacted in turn", "the calculated gap is 0.2 to 0.4 eV narrower than the measured one"]}, "run_times": ["structure search with the learned potential PET-MAD, 8 runs (137 to 200 atoms): 593 to 955 s each on 16 vCPUs (AMD EPYC, Intel Xeon).", "r²SCAN relaxation in our DFT code, 2 runs (188 to 195 atoms): 472 to 778 s each on 60 vCPUs (AMD EPYC).", "r²SCAN single point in our DFT code (195 atoms): 399 s on 60 vCPUs (AMD EPYC).", "r²SCAN relaxation in our DFT code (149 atoms): 361 s on 16 vCPUs (AMD EPYC).", "r²SCAN single point in our DFT code (149 atoms): 252 s on 16 vCPUs (AMD EPYC).", "r²SCAN single point in our DFT code (188 atoms): 380 s on 60 vCPUs (Intel Xeon)."]}